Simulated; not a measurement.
{"formula": "IrSe2", "space_group": "Pnma", "property": "relaxed structure and ground state", "method": {"name": "r²SCAN+D3", "program": "dft", "in_general": "The crystal is relaxed with density functional theory in a plane-wave PAW code, using r²SCAN+D3, with spin. That is r²SCAN, a meta-GGA functional, with the D3(BJ) correction for dispersion forces. DFT starts from a learned potential's guess (PET-MAD or PET-OMat) where that lies near the starting structure, and from the starting structure too where the guess goes far. A few collinear magnetic orders are tried wherever a moment survives, and the relaxation keeps the starting symmetry unless such an order lowers it. All this is at 0 K, for perfectly ordered crystals, without zero-point energy, spin–orbit coupling or a Hubbard U. D3 adds an attraction between pairs of atoms, whose strength goes by their elements and their numbers of neighbours. It is used with Becke–Johnson damping and without its three-body term. D4 has one, but its pair terms differ too, since they depend on charges and have other fitted numbers. In the binding between layers, chains or molecules, that difference outweighed the triples in about half of 38 crystals that we compared. For some elements the pairs' strength can change abruptly with the number of neighbours, which put steps of up to 75 meV per atom in the energies of their measured crystals as we scaled the cells. Such steps turned up with Cr, Mn, Fe, Co, Ni, Ge, Mo, Tc, Ru, Pd, In, Sn, W, Re, Tl and Pb, though seldom with some of them."}, "values": {"volume_Å3_per_atom": 19.52, "density_g_per_cm3": 9.93, "formation_energy_eV_per_atom": -0.425, "band_gap_eV": 0.26, "least_direct_gap_eV": 0.65, "magnetic_order": "none"}, "structure": {"cell": {"a": 21.026, "b": 3.746, "c": 5.948}, "sites": [["Ir", "4c", 0.0763, 0.25, 0.0705], ["Ir", "4c", 0.3049, 0.25, 0.0585], ["Se", "4c", 0.1218, 0.25, 0.4524], ["Se", "4c", 0.2619, 0.25, 0.6822], ["Se", "4c", 0.3613, 0.25, 0.4279], ["Se", "4c", 0.4914, 0.25, 0.726]], "relaxed_in": "r²SCAN+D3", "starting_structure": "a measured one from the Crystallography Open Database", "before_relaxation": {"space_group": "Pnma", "cell": {"a": 20.94, "b": 3.74, "c": 5.93}, "sites": [["Ir", "4c", 0.076, 0.25, 0.073], ["Ir", "4c", 0.304, 0.25, 0.058], ["Se", "4c", 0.121, 0.25, 0.455], ["Se", "4c", 0.263, 0.25, 0.676], ["Se", "4c", 0.363, 0.25, 0.426], ["Se", "4c", 0.493, 0.25, 0.73]]}}, "measured": ["Measured at an unlisted temperature: a = 20.940 Å, b = 3.740 Å and c = 5.930 Å (Wyckoff, Crystal Structures, volume 1, 1963; COD 9009096). The relaxed volume is 0.9% larger. In the measured cell, the relaxed fractional coordinates put every atom within 0.05 Å of its measured place."], "notes_on_the_results": {"notes": ["Relaxed IrSe₂: space group Pnma, 24 atoms in the primitive cell, 19.52 Å³ per atom, 9.93 g/cm³", "Neighbours: Ir1 has 6 Se at 2.44 to 2.53 Å [IrSe₆ octahedron, angles 82 to 100°]. Ir2 has 6 Se at 2.41 to 2.51 Å [IrSe₆ octahedron, angles 82 to 99°]. Se1 has 3 Ir (1 at 2.46 and 2 at 2.51 Å). Se2 has 3 Ir (1 at 2.41 and 2 at 2.45 Å) and 1 Se at 2.58 Å. Se3 has 3 Ir (2 at 2.44 and 1 at 2.50 Å) and 1 Se at 2.58 Å. Se4 has 3 Ir (1 at 2.51 and 2 at 2.53 Å). The shortest Ir–Ir distance is 3.75 Å.", "Formation energy: −0.425 eV per atom, from fcc Ir (space group Fm-3m) and trigonal Se (space group P3_121).", "Magnetism: no moments survive from a start with parallel spins.", "Band gap (r²SCAN+D3): 0.26 eV, indirect, from a point near k = (0, 0.15, 0.05) to the zone-boundary point k = (0, 0.5, 0.5). The least direct gap is 0.65 eV, at a point near k = (0, 0, 0.14). Here k is in the reciprocal axes of the conventional cell."]}, "run_times": {"this_calculation": ["r²SCAN+D3 single point, 4 runs (24 atoms): from 22 s (30 k-points, light settings) to 76 s (80 k-points) on 4 vCPUs (AMD EPYC), summing to 3.4 min.", "r²SCAN+D3 single point (24 atoms, 128 k-points): 15 s on 16 vCPUs (AMD EPYC).", "r²SCAN+D3 relaxation (24 atoms, 40 k-points, 8 steps): 19 s on 16 vCPUs (AMD EPYC).", "r²SCAN+D3 single point with band energies, 2 runs (24 atoms, 48 k-points): 11 s (bands at 28 k-points) and 21 s (bands at 83 k-points) on 16 vCPUs (AMD EPYC).", "r²SCAN+D3 single point with band energies (24 atoms, 48 k-points, bands at 7 k-points): 29 s on 4 vCPUs (AMD EPYC).", "s-dftd3, D3 dispersion energies at several volumes (24 atoms): 1 s on 4 vCPUs (Intel Xeon).", "Together these used 33 vCPU-minutes."]}}